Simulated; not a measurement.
{"formula": "Y3InS6", "space_group": "Pnnm", "property": "spin–orbit splittings at the band edges", "method": {"name": "r²SCAN with spin–orbit coupling", "program": "dft", "known_error": "In our tests on 11 semiconductors with no atom heavier than tellurium, r²SCAN's split-off energies were typically 5% under the measured ones (in Carrier and Wei, arXiv:cond-mat/0403409), while its gaps are usually too narrow, and its spin splittings have had only one test against measurement (Sakano et al., arXiv:1205.3005)."}, "notes": ["The bands, and so the gap, were made self-consistent with spin–orbit coupling, with no atom moved.", "The crystal has an inversion, which with time reversal keeps every level twofold, so no band's spins are split.", "The remaining notes are on the crystal's structure and ground state.", "The gap in r²SCAN is typically 20 to 30% too narrow, by our tests."], "structure": {"cell": {"a": 13.511, "b": 16.473, "c": 3.847}, "sites": [["Y", "4g", 0.2486, 0.1073, 0], ["Y", "4g", 0.3105, 0.8543, 0], ["Y", "4g", 0.4611, 0.2757, 0], ["In", "2a", 0, 0, 0], ["In", "2c", 0, 0.5, 0], ["S", "4g", 0.1116, 0.8824, 0], ["S", "4g", 0.1126, 0.2539, 0], ["S", "4g", 0.1821, 0.7129, 0], ["S", "4g", 0.1919, 0.4796, 0], ["S", "4g", 0.404, 0.5862, 0], ["S", "4g", 0.4805, 0.1047, 0]], "relaxed_in": "r²SCAN", "starting_structure": "a calculated one from the Materials Project"}, "values": {"r²SCAN_gap_without_the_coupling_eV": 1.38, "r²SCAN_gap_with_the_coupling_eV": 1.38, "valence_top_at": "Γ", "conduction_bottom_at": "Γ", "valence_spin_splitting_meV": 0, "valence_spin_splitting_coefficient_α_eV_Å": 0, "conduction_spin_splitting_meV": 0, "conduction_spin_splitting_coefficient_α_eV_Å": 0}, "ground_state": {"method": "r²SCAN", "program": "dft", "energy_above_hull_meV_per_atom": 12, "magnetic_order": "none"}, "notes_on_the_results": {"notes": ["Without the coupling, neither edge is a threefold level that lies clear of the other bands, so no split-off energy is given.", "The remaining notes are on the crystal's structure and ground state.", "The crystal's relaxation began in space group P2_12_12 with 40 atoms in the primitive cell, and ended within 0.03 Å of the higher symmetry of space group Pnnm."]}, "run_times": {"this_property": ["r²SCAN+SOC single point with band energies (40 atoms, 12 k-points, with a search for the band edges over many further k-points): 2.0 min on 16 vCPUs (AMD EPYC)."]}}